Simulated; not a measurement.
{"fragment": "Zn(C2H5)Br", "formula": "ZnC2H5Br", "face": "Mo(110)", "about": "Part of a network of reactions for the thermal atomic layer deposition of Mo on itself. The slab was cut from the crystal at rev-vdW-DF2's lattice (a = 3.149 Å), and is 6.7 Å thick, with its lowest 50% of atoms held. In rev-vdW-DF2's tests of this slab with Cl, CO and an adatom, a finer k-mesh than the energies' moved an energy of adsorption by up to 0.03 eV (1.5%), a wider cell (where the site was the same) by 0.02 eV (0.8%), and more held layers by 0.02 eV (0.9%), where the percentages are of those energies' mean size. ", "method": "Plane-wave PAW DFT. rev-vdW-DF2 made the structures and vibrations, from starts that learned potentials proposed, and r²SCAN+rVV10, optB88-vdW and RPBE are single points on those structures. optB88-vdW is close kin to rev-vdW-DF2, so their agreement shows little, and RPBE has no dispersion, so it binds large fragments too weakly. A star marks what is adsorbed. Each fragment is alone in its cell on a clean face, where a film that grows is crowded and rough. Energies are electronic, with no zero-point energy unless they say so. The slab is Mo64, with its lowest 32 atoms held, in a cell of 1.12 nm² by 25 Å, with a dipole correction. Its k-mesh is 2×2 shifted for structures and 3×3 for energies, which are extrapolated from a Gaussian smearing of 0.2 eV. Each energy had a search for lower electronic states. rev-vdW-DF2's also tested for a magnet, and the other methods have spin only where it found one. Free molecules and solids were relaxed in rev-vdW-DF2 too, in cells and meshes of their own, and each method has one cutoff for them and the slab. Atoms count as bonded within 1.22 times the sum of their covalent radii plus 0.1 Å, and hollows of different stacking aren't told apart. Wavenumbers are with the slab held still, so by the reduced mass the stretch of a bond to one of its atoms is too low, by up to about half where that atom is much the lighter.", "search": "The learned potential PET-MAD relaxed 112 starts, which were made by docking it at random sites. Another learned potential relaxed 144 more starts. DFT relaxed 2 of the proposed structures.", "known_errors": ["Against 9 binding energies of H, O and small molecules on Ru, Rh and Ir, derived from measurements, the mean absolute error was 0.33 eV (29% of the mean size) in rev-vdW-DF2, 0.49 (43%) in r²SCAN+rVV10, 0.33 (29%) in optB88-vdW and 0.29 (25%) in RPBE. In rev-vdW-DF2, all of them were too strong. RPBE's error is mostly that of NH₃ and two alkanes, which it binds too weakly or not at all. In rev-vdW-DF2, 7 differences between them of over 0.2 eV (0.61 on average) were 25% off, and 100% had the right sign. So rev-vdW-DF2 missed our pass mark (0.2 eV and 25%, with differences under 50% off and 85% right in sign). Trends between faces are barely tested. No measured case had a halogen, a precursor or a large ligand, or was on Mo or a compound.", "In all 26 whole reactions that were checked against tabulated enthalpies (of metal halides, carbonyls and RuO₄), all four methods put the way from the gaseous precursor to the film too far uphill, by a mean 1.6 to 1.9 eV a molecule (47% to 57% of the mean size). Their spread doesn't show this error, and how it's shared among the steps is unknown.", "A random 75 early fragments were searched again, about three times as hard and from another seed. In rev-vdW-DF2 that found a state over 0.1 eV lower (3% of a mean formation energy) in 6 of them, by at most 0.8 eV. The larger ones among them had had about 50 to 65 starts on PET-MAD, where later ones have 112."], "first_starts_that_became_something_else_on_PET-MAD": {"Zn(C2H5)* + Br*": 103, "Zn* + C2H5* + Br*": 9}, "outcome": "No minimum was found in which it stays whole. In rev-vdW-DF2 the lowest of its starts relaxed to Zn(C2H5)* + Br*.", "doubts": ["Some of these results are doubtful; see the notes after them."], "notes_on_the_results": {"doubts": ["It has a pose in rev-vdW-DF2 that counts as broken, though its Zn–Br distance is only 3.22 Å, so whether it stays whole depends on where a bond is taken to end."]}, "run_times": ["a search for a fragment's poses with the learned potential PET-MAD (73 atoms): 233 s on 16 vCPUs (AMD EPYC).", "relaxations with a learned potential, and not DFT (73 atoms): 27 s on one shared H100.", "rev-vdW-DF2 relaxation of a slab, 3 runs (64 to 73 atoms): 29 to 834 s each on 16 vCPUs (AMD EPYC, Intel Xeon).", "rev-vdW-DF2 single point on a slab, with a search for lower electronic states, 2 runs (64 atoms): 20 to 281 s each on 16 vCPUs (AMD EPYC).", "r²SCAN+rVV10 single point on a slab, with a search for lower electronic states (64 atoms): 166 s on 16 vCPUs (AMD EPYC).", "optB88-vdW single point on a slab, with a search for lower electronic states (64 atoms): 41 s on 16 vCPUs (AMD EPYC).", "RPBE single point on a slab, with a search for lower electronic states (64 atoms): 45 s on 16 vCPUs (AMD EPYC)."]}